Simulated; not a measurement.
{"material": "amorphous Y₀.₈Ca₀.₂O₁.₄ on GaN", "family": "amorphous insulators on GaN and silicon carbide", "design": {"channel": "GaN", "host": "Y", "guest": "Ca", "share": 0.2, "nitrogen": 0}, "what": "one cell of amorphous Y₀.₈Ca₀.₂O₁.₄", "formula": "Ca8Y32O56", "method": "Quenched from the melt with the learned potential PET-MAD, which also gave the vibrations, and relaxed with its cell in r²SCAN (our DFT code). The gap with vibrations is from one snapshot, so its difference from the gap at rest is noisy. A gap is at Γ. It passes over one filled level for every 20 anions, and up to as many empty ones that are spread over fewer than ten atoms. The optical permittivity is from r²SCAN in VASP.", "check_against_measurements": {"summary": "Barriers for holes were compared with 18 photoemission values from three groups, mostly of simple oxides on GaN. A change of insulator within one group's values was 0.63 eV off, against 1.03 eV for predicting no change, but among the metal oxides alone it was hardly better than predicting no change. Barriers for electrons failed the same check (1.6 eV off, no better than no change), and oxynitrides, the interface's own dipole and the other properties are unchecked.", "properties": {"barrier for holes": {"bar": "missed, with an error in a change of 0.63 eV, where 0.5 was allowed and predicting no change gives 1.03", "least_change_taken_as_resolved": "0.65 eV"}}, "failed": {"barrier for electrons": "an error in a change of 1.63 eV, against a bar of 0.50 and 1.60 for predicting no change"}}, "known_limit": "Against 12 measured cases on GaN and SiC, ten of this method's conduction edges were within about 0.8 eV, as often high as low. MgO's was about 3 eV too low, and that of an oxide of Al and Ti 1.5 eV too high. So a change in the barrier for electrons between insulators was no better than predicting none.", "caveats": ["By our own rule, a cell is partly crystallised if its cations' strongest Bragg peak is over half a perfect crystal's. Glassy ones have 0.15 to 0.4 of it, and some lie between.", "The hybrid's gaps of these glasses can miss those of real films by about 2 eV either way. Silica's is 9.9 eV against a measured 8.9 (Afanas'ev and Stesmans, 2000), and MgO's barriers on GaN are 2.3 eV for holes and 0.1 for electrons, against a measured 1.2 and 2.8 (Supardan and colleagues, 2019)."], "quench_ps": 13.8, "partly_crystallised": true, "density_g_cm3": 4.499, "optical_permittivity_zz": 3.677, "gap_ev": {"r2scan": 3.93, "hse06": 4.914, "dielectric_dependent_pbe0": 5.839, "dielectric_dependent_pbe0_with_vibrations": 5.569}, "cations": {"Ca": {"anions_around": 5.375, "median_bond_angstrom": 2.349}, "Y": {"anions_around": 5.812, "median_bond_angstrom": 2.272}}, "largest_force_left_ev_angstrom": 0.053, "structure_from_learned_potential": {"lattice_angstrom": [[11.463, 0.0, 0.0], [0.0, 11.463, 0.0], [0.0, 0.0, 11.463]], "sites_fractional": [["Y", 0.2111, 0.2549, 0.4989], ["O", 0.9, 0.9927, 0.0541], ["Y", 0.2285, 0.5049, 0.7306], ["O", 0.6824, 0.0993, 0.8008], ["O", 0.6748, 0.5053, 0.3131], ["O", 0.3679, 0.5985, 0.6239], ["Y", 0.9538, 0.3439, 0.2393], ["Ca", 0.3074, 0.8646, 0.9749], ["Y", 0.4516, 0.813, 0.6737], ["Y", 0.8225, 0.8223, 0.0206], ["Y", 0.841, 0.1782, 0.9625], ["Y", 0.5344, 0.1906, 0.7078], ["Y", 0.8124, 0.9753, 0.7278], ["O", 0.8198, 0.9828, 0.5379], ["O", 0.5663, 0.3568, 0.7897], ["O", 0.356, 0.6035, 0.2936], ["Y", 0.8157, 0.6837, 0.7471], ["O", 0.2376, 0.4315, 0.4178], ["Ca", 0.0715, 0.0359, 0.9607], ["O", 0.4463, 0.4699, 0.1021], ["O", 0.0259, 0.9904, 0.3842], ["O", 0.624, 0.0053, 0.3335], ["O", 0.1788, 0.9224, 0.8466], ["O", 0.8038, 0.2307, 0.3086], ["Y", 0.674, 0.8739, 0.4663], ["O", 0.1275, 0.3673, 0.6488], ["Y", 0.8346, 0.6222, 0.2522], ["Y", 0.5308, 0.5349, 0.7163], ["O", 0.5232, 0.9513, 0.567], ["Y", 0.324, 0.5796, 0.9935], ["O", 0.4732, 0.8803, 0.8536], ["O", 0.7378, 0.8365, 0.842], ["O", 0.5305, 0.2513, 0.3117], ["O", 0.161, 0.6267, 0.857], ["O", 0.6263, 0.449, 0.5692], ["Y", 0.1255, 0.7768, 0.7344], ["O", 0.4349, 0.643, 0.8513], ["O", 0.8203, 0.7442, 0.4099], ["O", 0.2965, 0.1381, 0.3758], ["Y", 0.5381, 0.8826, 0.2104], ["Y", 0.5811, 0.7319, 0.9386], ["O", 0.2979, 0.4145, 0.8874], ["Y", 0.2644, 0.0683, 0.7418], ["O", 0.2978, 0.2602, 0.1142], ["Ca", 0.6988, 0.6069, 0.4852], ["O", 0.9216, 0.4927, 0.3629], ["O", 0.6188, 0.2011, 0.5393], ["Ca", 0.0174, 0.9275, 0.2044], ["O", 0.9319, 0.0827, 0.8205], ["O", 0.849, 0.5315, 0.6312], ["Y", 0.1647, 0.3135, 0.9968], ["O", 0.6643, 0.2044, 0.029], ["O", 0.9482, 0.7485, 0.1527], ["O", 0.1565, 0.1836, 0.8549], ["O", 0.3674, 0.1693, 0.6053], ["O", 0.3679, 0.9226, 0.3003], ["O", 0.9155, 0.4958, 0.1209], ["Y", 0.0165, 0.229, 0.7287], ["O", 0.9984, 0.2387, 0.0723], ["O", 0.192, 0.9682, 0.1146], ["O", 0.8697, 0.335, 0.8512], ["O", 0.1142, 0.1156, 0.6042], ["Y", 0.5438, 0.5993, 0.214], ["O", 0.1763, 0.4755, 0.1089], ["Y", 0.5676, 0.0294, 0.9388], ["Y", 0.7577, 0.376, 0.7], ["Y", 0.0454, 0.6207, 0.0375], ["O", 0.2682, 0.8705, 0.6304], ["Ca", 0.2149, 0.9587, 0.4533], ["Y", 0.276, 0.7688, 0.2329], ["O", 0.6965, 0.6515, 0.0923], ["Ca", 0.4605, 0.3094, 0.9686], ["O", 0.4217, 0.1306, 0.856], ["Y", 0.6469, 0.15, 0.208], ["Ca", 0.9735, 0.8237, 0.4836], ["Y", 0.3152, 0.087, 0.1947], ["O", 0.166, 0.7695, 0.3856], ["Y", 0.4803, 0.1021, 0.4484], ["O", 0.0449, 0.2734, 0.394], ["O", 0.4858, 0.0552, 0.1189], ["O", 0.2063, 0.7195, 0.0675], ["O", 0.6226, 0.7199, 0.6275], ["O", 0.6772, 0.5786, 0.8339], ["O", 0.588, 0.7475, 0.3363], ["Y", 0.9215, 0.1332, 0.4532], ["O", 0.4451, 0.7426, 0.0953], ["O", 0.9473, 0.8189, 0.6864], ["O", 0.8838, 0.2835, 0.5889], ["Y", 0.6656, 0.3379, 0.4154], ["Y", 0.3091, 0.4164, 0.2361], ["Ca", 0.7851, 0.5011, 0.9775], ["O", 0.1137, 0.6124, 0.5981], ["Y", 0.9947, 0.4588, 0.5297], ["O", 0.6482, 0.8928, 0.0541], ["O", 0.9023, 0.6632, 0.917], ["Y", 0.2588, 0.6143, 0.4678]]}, "structure_after_r2scan": {"lattice_angstrom": [[11.417, 0.44, 0.283], [0.44, 11.502, -0.071], [0.283, -0.071, 11.441]], "sites_fractional": [["Y", 0.1931, 0.2498, 0.4966], ["O", 0.9103, 0.9991, 0.0574], ["Y", 0.2222, 0.4744, 0.7311], ["O", 0.6738, 0.0975, 0.7847], ["O", 0.6791, 0.4983, 0.3067], ["O", 0.3674, 0.5324, 0.6259], ["Y", 0.9212, 0.3581, 0.2554], ["Ca", 0.3187, 0.8574, 0.9727], ["Y", 0.4451, 0.8197, 0.6842], ["Y", 0.8328, 0.8387, 0.0106], ["Y", 0.854, 0.1826, 0.9842], ["Y", 0.5455, 0.2107, 0.698], ["Y", 0.8211, 0.9848, 0.7209], ["O", 0.8025, 0.9733, 0.5325], ["O", 0.5798, 0.3677, 0.7949], ["O", 0.3693, 0.598, 0.306], ["Y", 0.8438, 0.684, 0.7461], ["O", 0.2144, 0.4355, 0.4172], ["Ca", 0.0855, 0.0212, 0.9464], ["O", 0.4512, 0.4696, 0.0959], ["O", 0.0149, 0.0033, 0.3886], ["O", 0.6084, 0.0044, 0.3315], ["O", 0.2197, 0.9193, 0.8185], ["O", 0.775, 0.2377, 0.3075], ["Y", 0.661, 0.8647, 0.4663], ["O", 0.106, 0.3591, 0.6495], ["Y", 0.8171, 0.6465, 0.2503], ["Y", 0.5327, 0.541, 0.7114], ["O", 0.4898, 0.9582, 0.5707], ["Y", 0.3251, 0.5742, 0.9823], ["O", 0.483, 0.8901, 0.86], ["O", 0.7482, 0.8412, 0.8312], ["O", 0.4916, 0.2724, 0.3055], ["O", 0.169, 0.6181, 0.8575], ["O", 0.6435, 0.4406, 0.5729], ["Y", 0.1406, 0.7645, 0.7311], ["O", 0.4386, 0.6623, 0.8463], ["O", 0.8177, 0.746, 0.4248], ["O", 0.2856, 0.1227, 0.3829], ["Y", 0.5361, 0.8814, 0.2051], ["Y", 0.5937, 0.734, 0.9335], ["O", 0.3008, 0.4049, 0.8919], ["Y", 0.2865, 0.0952, 0.7497], ["O", 0.2866, 0.2602, 0.1284], ["Ca", 0.7321, 0.5865, 0.4898], ["O", 0.9069, 0.5167, 0.3692], ["O", 0.6133, 0.1937, 0.5162], ["Ca", 0.0202, 0.9325, 0.2067], ["O", 0.9346, 0.0761, 0.8327], ["O", 0.8651, 0.5249, 0.6309], ["Y", 0.1587, 0.3198, 0.0132], ["O", 0.6652, 0.1951, 0.0307], ["O", 0.9375, 0.7622, 0.1547], ["O", 0.1542, 0.1861, 0.868], ["O", 0.3675, 0.2036, 0.6077], ["O", 0.3568, 0.9101, 0.2914], ["O", 0.9203, 0.5086, 0.1267], ["Y", 0.0139, 0.2165, 0.7331], ["O", 0.9902, 0.2545, 0.0929], ["O", 0.1919, 0.9737, 0.104], ["O", 0.8783, 0.3346, 0.8634], ["O", 0.1433, 0.1051, 0.617], ["Y", 0.5481, 0.5931, 0.2041], ["O", 0.1878, 0.4873, 0.1099], ["Y", 0.5727, 0.0341, 0.932], ["Y", 0.77, 0.3829, 0.7128], ["Y", 0.0507, 0.6264, 0.0476], ["O", 0.2807, 0.7918, 0.5959], ["Ca", 0.2108, 0.9491, 0.4592], ["Y", 0.2785, 0.7566, 0.2325], ["O", 0.6962, 0.6472, 0.0815], ["Ca", 0.4722, 0.3126, 0.9662], ["O", 0.4347, 0.1512, 0.8511], ["Y", 0.622, 0.1529, 0.2085], ["Ca", 0.9671, 0.8331, 0.4787], ["Y", 0.3021, 0.0832, 0.1966], ["O", 0.1559, 0.7689, 0.3819], ["Y", 0.4662, 0.106, 0.4536], ["O", 0.0112, 0.2859, 0.4134], ["O", 0.4796, 0.059, 0.1197], ["O", 0.2065, 0.7254, 0.0652], ["O", 0.5985, 0.7143, 0.6081], ["O", 0.6959, 0.5829, 0.8222], ["O", 0.6165, 0.7455, 0.3117], ["Y", 0.8763, 0.1362, 0.4529], ["O", 0.4498, 0.7418, 0.0964], ["O", 0.9634, 0.8234, 0.6827], ["O", 0.8595, 0.2255, 0.6245], ["Y", 0.6272, 0.3469, 0.41], ["Y", 0.3186, 0.414, 0.2412], ["Ca", 0.8057, 0.5085, 0.9747], ["O", 0.1189, 0.6066, 0.6079], ["Y", 0.0193, 0.475, 0.5099], ["O", 0.6536, 0.8937, 0.0495], ["O", 0.9169, 0.6685, 0.9159], ["Y", 0.2706, 0.6227, 0.4845]]}, "run_times": ["r²SCAN and HSE06 on the channel's crystal in our DFT code (4 atoms): 11 s on 16 vCPUs (Intel Xeon).", "melt, quench and vibrations of the glass with PET-MAD, 6 runs (96 atoms): 1,374 to 2,374 s each on 4 vCPUs (AMD EPYC).", "r²SCAN relaxation of the glass in our DFT code, 6 runs (96 atoms): 204 to 622 s each on 16 vCPUs (AMD EPYC, Intel Xeon).", "levels of the glass in our DFT code, once with HSE06 and twice with dielectric-dependent PBE0, 6 runs (96 atoms): 176 to 250 s each on 16 vCPUs (AMD EPYC).", "melt and quench of the insulator on the channel with PET-MAD, 10 runs (285 atoms): 653 to 2,272 s each on 16 vCPUs (AMD EPYC, Intel Xeon).", "r²SCAN relaxation of the stack in our DFT code, 10 runs (375 atoms): 393 to 1,110 s each on 16 vCPUs (AMD EPYC, Intel Xeon)."]}